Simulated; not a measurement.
{"material": "amorphous Co₆₃Cr₂₀Zr₁₇", "nominal_atomic_percent": {"Co": 63.0, "Cr": 20.0, "Zr": 17.0}, "how_its_cells_were_made": "The learned potential PET-OMat-S 1.0 cooled 4 melts of about 100 atoms (starting temperature 1700 to 1900 K) at 13 to 15 K/ps, with its pressure corrected to DFT's, to 45% of their starting temperature, and then to 300 K in a few ps. VASP, in r²SCAN at one k-point, with collinear spin from a ferromagnetic start, then relaxed each glass's atoms and volume at 0 K. So fast a quench leaves more disorder than a real glass has, and the composition may really crystallise or unmix.", "cell": "Number 4 of 4. One cell's values scatter about the glass's.", "atoms_in_the_cell": {"Co": 64, "Cr": 20, "Zr": 17}, "structure": {"method": "A learned potential's quench, relaxed in r²SCAN by VASP.", "cubic_cell_side_angstrom": 10.98, "positions_angstrom": {"Co": [[0.99, 3.53, 2.21], [8.85, 7.5, 1.53], [3.17, 7.41, 8.05], [5.36, 10.62, 0.31], [1.82, 5.79, 2.17], [7.54, 7.28, 6.3], [4.84, 1.95, 1.42], [5.54, 0.13, 6.43], [10.28, 10.96, 10.3], [9.64, 8.15, 3.61], [3.79, 8.91, 1.54], [1.03, 0.23, 4.97], [3.33, 0.08, 5.51], [4.61, 2.24, 5.53], [3.63, 4.22, 2.4], [10.72, 6.25, 8.66], [4.29, 4.69, 4.72], [2.28, 8.91, 6.09], [8.01, 10.02, 2.54], [10.18, 5.64, 2.96], [5.67, 2.91, 3.52], [6.23, 2.26, 10.3], [3.62, 1.41, 7.69], [4.29, 5.89, 9.61], [1.25, 6.65, 6.82], [9.19, 7.86, 8.04], [7.85, 0.6, 9.51], [9.56, 3.24, 2.04], [9.57, 0.61, 5.82], [9.98, 10.58, 3.74], [3.1, 9.81, 10.08], [7.69, 4.35, 10.4], [10.81, 1.7, 3.44], [0.16, 4.32, 7.17], [7.9, 6.61, 3.89], [9.46, 0.83, 1.51], [6.02, 4.56, 8.83], [2.64, 4.68, 0.18], [5.15, 6.34, 7.19], [10.29, 3.7, 4.32], [7.29, 9.36, 7.87], [1.28, 9.62, 0.55], [7.76, 0.66, 7.22], [1.01, 7.17, 4.29], [4.27, 6.38, 1.13], [5.69, 10.87, 8.87], [1.92, 5.57, 8.99], [10.52, 8.02, 10.73], [4.02, 3.42, 9.58], [9.5, 10.23, 8.16], [0.35, 7.54, 2.0], [3.3, 6.88, 5.68], [8.06, 4.14, 3.75], [1.55, 0.59, 10.18], [2.25, 2.5, 6.12], [6.45, 6.43, 0.16], [0.88, 0.71, 1.67], [9.96, 3.99, 9.22], [8.97, 3.17, 6.23], [7.01, 1.87, 5.46], [4.26, 8.88, 4.3], [9.93, 1.67, 8.27], [7.13, 3.08, 1.61], [0.11, 2.36, 0.19]], "Cr": [[3.19, 0.13, 1.21], [8.23, 1.53, 3.55], [3.64, 6.91, 3.28], [8.73, 6.5, 10.21], [5.27, 4.28, 0.46], [5.68, 6.94, 4.78], [8.83, 2.35, 10.73], [8.07, 5.29, 1.63], [5.86, 5.33, 2.83], [5.12, 8.68, 6.59], [8.37, 5.28, 7.94], [2.6, 2.43, 0.71], [6.91, 6.95, 8.69], [7.83, 2.92, 8.32], [7.13, 0.72, 1.12], [3.61, 9.99, 7.83], [10.16, 9.61, 1.55], [0.17, 2.28, 5.93], [5.69, 2.33, 7.86], [3.95, 1.17, 10.01]], "Zr": [[9.75, 5.96, 5.64], [10.63, 9.03, 5.89], [6.58, 4.43, 5.91], [3.54, 4.4, 7.24], [1.5, 2.92, 9.03], [2.24, 7.31, 0.02], [7.54, 9.63, 5.08], [6.21, 8.17, 2.18], [2.72, 1.94, 3.54], [8.08, 9.25, 10.59], [1.16, 0.32, 7.46], [1.66, 4.76, 4.66], [10.8, 5.13, 0.38], [5.07, 8.36, 9.98], [1.81, 9.51, 3.24], [5.29, 0.12, 3.38], [0.85, 8.75, 8.76]]}}, "density": {"method": "The volume that VASP's r²SCAN gave after the learned potential's quench.", "known_error": "Against 31 measured amorphous metals it was 3% high on average, and its root-mean-square error in a change was 9%.", "g_per_cm3": 7.98}}